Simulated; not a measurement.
{"formula": "C15H11NO4S", "space_group": "P-1", "property": "relaxed structure and formation energy", "method": {"name": "r²SCAN+rVV10", "program": "dft", "known_error": "On molecular and organic crystals with hydrogen in our tests, none with a Hubbard U, it put 14 formation energies 0.1 eV per atom below their measured enthalpies, and made volumes 5% too small, on average. Its competing phases and elements may have used any of our builds. Put on one zero, their energies agreed within 0.13 meV per atom in nine of ten, but about one magnetic run in fifty ended in another state."}, "notes": ["The hull is built from a list of measured and predicted phases of these elements, in the same method. Most of those were relaxed by a learned potential and then loosely by DFT, which in a few left the potential's cell as it was.", "The formation energy leaves out zero-point energy, which matters with so much hydrogen, and in our tests those of compounds rich in N–H bonds lay 0.06 to 0.19 eV per atom below their measured enthalpies.", "The cohesive energy is relative to free atoms, and not to free molecules.", "An organic compound can lie far above the hull and still keep, since its bonds change only over high barriers.", "The groups are judged by their atoms' distances, and leave out bonds to metals.", "A label such as C1 counts that element's sites, in the structure's order.", "The formation energy is relative to graphite, H₂ molecules, O₂ molecules, N₂ molecules and orthorhombic S₈.", "Our list of phases has no other structure of this formula, so none was compared.", "In a crystal of molecules, the gap in r²SCAN+rVV10 was typically 35 to 45% narrower than by G₀W₀ in our tests."], "structure": {"cell": {"a": 8.526, "b": 8.825, "c": 9.688, "alpha": 97, "beta": 115.42, "gamma": 104.34}, "sites": [["C", "2i", 0.0039, 0.2919, 0.2452], ["C", "2i", 0.0715, 0.3721, 0.16], ["C", "2i", 0.1173, 0.6667, 0.6975], ["C", "2i", 0.1374, 0.093, 0.2264], ["C", "2i", 0.154, 0.5215, 0.708], ["C", "2i", 0.1664, 0.9537, 0.2699], ["C", "2i", 0.1738, 0.3116, 0.0963], ["C", "2i", 0.2007, 0.7749, 0.6342], ["C", "2i", 0.2023, 0.1616, 0.1303], ["C", "2i", 0.2601, 0.8803, 0.2131], ["C", "2i", 0.2743, 0.4877, 0.6576], ["C", "2i", 0.2937, 0.0824, 0.0719], ["C", "2i", 0.3188, 0.7378, 0.583], ["C", "2i", 0.3223, 0.9437, 0.1128], ["C", "2i", 0.3572, 0.5943, 0.5948], ["H", "2i", 0.039, 0.4792, 0.1321], ["H", "2i", 0.091, 0.4351, 0.7553], ["H", "2i", 0.1119, 0.9062, 0.3442], ["H", "2i", 0.1724, 0.8875, 0.6261], ["H", "2i", 0.287, 0.7729, 0.2467], ["H", "2i", 0.3414, 0.1319, -0.0054], ["H", "2i", 0.3854, 0.8219, 0.5361], ["H", "2i", 0.3869, 0.344, 0.929], ["H", "2i", 0.3946, 0.8831, 0.0694], ["H", "2i", 0.4509, 0.567, 0.5562], ["H", "2i", 0.4189, 0.5765, 0.0885], ["O", "2i", 0.0392, 0.1578, 0.2808], ["O", "2i", 0.1589, 0.1779, 0.6344], ["O", "2i", 0.2332, 0.3818, 0.0145], ["O", "2i", 0.4355, 0.293, 0.6013], ["N", "2i", 0.4574, 0.3319, 0.8671], ["S", "2i", 0.3269, 0.3065, 0.6793]], "relaxed_in": "r²SCAN+rVV10", "before_relaxation": {"source": "a measured one from the Crystallography Open Database", "space_group": "P-1", "cell": {"a": 8.665, "b": 8.79, "c": 10.011, "alpha": 98.18, "beta": 112.99, "gamma": 104.67}, "sites": [["C", "2i", 0.0002, 0.2921, 0.2398], ["C", "2i", 0.0641, 0.3696, 0.1559], ["C", "2i", 0.1187, 0.6659, 0.6996], ["C", "2i", 0.1374, 0.0956, 0.2225], ["C", "2i", 0.1582, 0.5234, 0.7108], ["C", "2i", 0.1672, 0.9582, 0.2653], ["C", "2i", 0.1713, 0.3116, 0.0957], ["C", "2i", 0.1943, 0.7709, 0.6321], ["C", "2i", 0.2032, 0.1648, 0.1313], ["C", "2i", 0.2648, 0.8878, 0.2129], ["C", "2i", 0.2736, 0.4878, 0.6566], ["C", "2i", 0.3004, 0.0872, 0.0784], ["C", "2i", 0.3085, 0.7332, 0.5782], ["C", "2i", 0.33, 0.9522, 0.1189], ["C", "2i", 0.3491, 0.5918, 0.5905], ["H", "2i", 0.038, 0.465, 0.136], ["H", "2i", 0.106, 0.45, 0.755], ["H", "2i", 0.122, 0.915, 0.329], ["H", "2i", 0.167, 0.868, 0.623], ["H", "2i", 0.287, 0.794, 0.241], ["H", "2i", 0.346, 0.13, 0.014], ["H", "2i", 0.36, 0.805, 0.533], ["H", "2i", 0.364, 0.336, 0.896], ["H", "2i", 0.396, 0.902, 0.083], ["H", "2i", 0.428, 0.566, 0.554], ["H", "2i", 0.447, 0.582, 0.11], ["O", "2i", 0.0364, 0.1588, 0.2756], ["O", "2i", 0.1645, 0.1769, 0.6315], ["O", "2i", 0.2307, 0.3828, 0.0177], ["O", "2i", 0.4381, 0.2958, 0.6044], ["N", "2i", 0.4434, 0.332, 0.8538], ["S", "2i", 0.3262, 0.3072, 0.6765]]}}, "values": {"formation_energy_eV_per_atom": -0.214, "energy_above_hull_meV_per_atom": 240, "cohesive_energy_eV_per_atom": 5.23, "band_gap_eV": 2.89, "gap_is_direct": false, "least_direct_gap_eV": 2.97, "density_g_per_cm3": 1.63, "volume_Å3_per_atom": 9.62, "magnetic_order": "none", "covalent_groups_of_non_metals_per_formula_unit": {"C15H11NO4S": 1}, "dimensions_of_bonding": 0, "is_polar": false, "nearest_neighbours_Å": {"H–N": 1.03, "C–H": 1.08, "C–O": 1.26, "C–C": 1.36, "O–S": 1.44}, "neighbours": {"C1, C4 and C7": "1 O at 1.26 to 1.36 Å and 2 C at 1.36 to 1.46 Å", "C2, C5, C6, C8, C10, C12, C13, C14 and C15": "1 H at 1.08 Å and 2 C at 1.36 to 1.43 Å (C–C–C 118 to 121°)", "C3 and C9": "3 C at 1.40 to 1.46 Å", "C11": "2 C at 1.39 Å (121° apart) and 1 S at 1.78 Å", "H1, H2, H3, H4, H5, H6, H7, H9 and H10": "1 C at 1.08 Å", "H8 and H11": "1 N at 1.03 Å, facing 1 O at 1.83 to 1.90 Å (N–H···O 166 to 170°)", "O1": "2 C at 1.34 and 1.36 Å (121° apart)", "O2 and O4": "1 S at 1.44 Å", "O3": "1 C at 1.26 Å", "N": "2 H at 1.03 Å (114° apart) and 1 S at 1.62 Å", "S": "2 O at 1.44 Å (120° apart), 1 N at 1.62 Å and 1 C at 1.78 Å"}, "lowest_mixture_of_other_formulas": [{"formula": "C", "share_of_atoms": 0.464}, {"formula": "H2O", "space_group": "R-3", "share_of_atoms": 0.312, "formation_energy_eV_per_atom": -1.067, "structure_is_from": "the Materials Project"}, {"formula": "(NH4)2CO3·H2O", "space_group": "Pnma", "share_of_atoms": 0.088, "formation_energy_eV_per_atom": -0.855, "structure_is_from": "OQMD"}, {"formula": "(NH4)2S5", "space_group": "P2_1/c", "share_of_atoms": 0.078, "formation_energy_eV_per_atom": -0.3, "structure_is_from": "the Materials Project"}, {"formula": "(NH4)2S", "space_group": "Fm-3m", "share_of_atoms": 0.057, "formation_energy_eV_per_atom": -0.377, "structure_is_from": "OQMD"}], "energy_above_that_mixture_meV_per_atom": 240}, "measured": ["Measured at 295 K: a = 8.665 Å, b = 8.790 Å, c = 10.011 Å, α = 98.18°, β = 112.99° and γ = 104.67° (Kendi et al., Acta Crystallographica C, 2000; COD 2010805). The relaxed volume is 5.8% smaller. In the measured cell, the relaxed fractional coordinates put every atom but H within 0.15 Å of its measured place, and every H within 0.30 Å. A measured place of H is often rough, above all where it was found with X-rays, which hardly see H and put it too near the atom that it is bonded to."], "notes_on_the_results": {"notes": ["DFT reaches this structure both by itself and after a learned potential has taken the relaxation's first steps. No distortion of lower symmetry was looked for, except any that an order of spins or orbitals brings, so the crystal may be unstable against one.", "Its volume ends 6% smaller than in the measured structure from which it began. The calculation leaves out thermal and zero-point expansion.", "The strongest bonds, judged by their lengths, form separate C₁₅H₁₁O₄NS groups, and the shortest contact between those is H–O at 1.83 Å. Between atoms other than H it is O–N at 2.84 Å.", "No moments survive from a start with parallel spins.", "The band gap is indirect, from a point near k = (0.58, −0.31, 0.03) to the zone-boundary point k = (0, 0.5, −0.5). The least direct gap lies at a point near k = (−0.5, 0.5, 0.37). Here k is in the reciprocal axes of the conventional cell."]}, "run_times": {"relaxation_and_ground_state": ["The learned potential PET-MAD, first guess at the structure, which DFT may not use (64 atoms): 34 s on 4 vCPUs (Intel Xeon).", "r²SCAN+rVV10 single point, 2 runs (64 atoms, 18 k-points, spin-polarised): 14 to 17 s each on 16 vCPUs (AMD EPYC).", "r²SCAN+rVV10 relaxation, 5 runs (64 atoms): from 20 s (3×3×3 k-mesh, 2 steps) to 44 s (18 k-points, 17 steps) on 16 vCPUs, summing to 2.2 min.", "r²SCAN+rVV10 single point with band energies, 3 runs (64 atoms, 3×3×3 k-mesh): from 14 s (bands at 15 k-points) to 30 s (bands at 77 k-points) on 16 vCPUs (AMD EPYC), summing to 59 s.", "Together these used 61 vCPU-minutes."]}}